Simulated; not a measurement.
{"formula": "Ti2V2In", "space_group": "I4/mmm", "property": "electric field gradients and quadrupole couplings", "method": {"name": "r²SCAN", "program": "dft", "known_error": "In our tests on 74 crystals, none a known magnet or with a U, 83 quadrupole couplings lay typically 10% from the measured ones, but small ones can be far off, and in four salts with nearly degenerate d orbitals Fe's Mössbauer splittings were mostly 1.6 to 3 times too large."}, "notes": ["The gradients are for atoms at rest. Vzz is the tensor's principal value of largest size. A coupling is the size of eQVzz/h, for the isotope's tabulated quadrupole moment Q (Stone, IAEA, INDC(NDS)-0833, 2021).", "Spin–orbit coupling is left out, which can move the gradients at and beside In. In our tests it moved some heavy elements' by next to nothing, and Bi's in Bi₂Se₃ by over half.", "The gradients are those of the magnetic state, whose order, uneven filling of the orbitals or slight distortion can give a site a gradient or an asymmetry that the structure's symmetry forbids. Where it makes a site's atoms differ, the largest is given. An NQR line leaves out the hyperfine field of that order, which would split it.", "The remaining notes are on the crystal's structure and ground state.", "r²SCAN can give a metal moments that are too large, or that the real one lacks, and can choose the wrong order.", "r²SCAN's large moments on V made several metals' volumes over 5% too large in our tests."], "caution": "Some of these results are doubtful; see the notes after them.", "values": {"sites": {"Ti": {"Vzz_1e21_V_per_m2": 0.11, "asymmetry": 0.0, "isotope": "49Ti", "quadrupole_coupling_size_MHz": 0.643, "highest_NQR_line_MHz": 0.138}, "V": {"Vzz_1e21_V_per_m2": 2.06, "asymmetry": 0.0, "isotope": "51V", "quadrupole_coupling_size_MHz": 2.59, "highest_NQR_line_MHz": 0.554}, "In": {"Vzz_1e21_V_per_m2": -6.47, "asymmetry": 0.0, "Vzz_axis": "along c", "isotope": "115In", "quadrupole_coupling_size_MHz": 121, "highest_NQR_line_MHz": 20.1}}}, "structure": {"cell": {"a": 3.242, "c": 15.95}, "sites": [["Ti", "4e", 0, 0, 0.3841], ["V", "4e", 0, 0, 0.208], ["In", "2a", 0, 0, 0]], "relaxed_in": "r²SCAN", "starting_structure": "a guess, made by putting other elements into another crystal's structure, and relaxing or resizing it with learned potentials"}, "ground_state": {"method": "r²SCAN", "program": "dft", "energy_above_hull_meV_per_atom": 17, "magnetic_order": "antiferromagnetic"}, "notes_on_the_results": {"notes": ["By Löwdin's projections, In's p orbital along the axis of Vzz holds 1.02 electrons, and the two across it 0.84 each on average. These counts move charge from anions to cations, so they compare only between sites with like neighbours, and to about 0.03 electron. In our tests an imbalance of under 0.2 electron followed the gradient poorly.", "At Ti and V, a coarser mesh of k-points may change the gradient by up to a quarter, or by 0.04 × 10²¹ V/m² where it is small."]}, "run_times": {"this_property": ["r²SCAN single point with electric field gradients, 2 runs (10 atoms, spin-polarised): 32 s (1,176 k-points) and 50 s (2,352 k-points) on 16 vCPUs.", "r²SCAN single point (10 atoms, 512 k-points, spin-polarised): 60 s on 4 vCPUs (AMD EPYC).", "Together these used 26 vCPU-minutes."]}}